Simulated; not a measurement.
{"formula": "HfZr3O8", "space_group": "P-1", "property": "spin–orbit splittings at the band edges", "method": {"name": "r²SCAN with spin–orbit coupling", "program": "dft", "known_error": "In our tests on 11 semiconductors with no atom heavier than tellurium, r²SCAN's split-off energies were typically 5% under the measured ones (in Carrier and Wei, arXiv:cond-mat/0403409), while its gaps are usually too narrow, and its spin splittings have had only one test against measurement (Sakano et al., arXiv:1205.3005)."}, "notes": ["The bands, and so the gap, were made self-consistent with spin–orbit coupling, with no atom moved.", "The crystal has an inversion, which with time reversal keeps every level twofold, so no band's spins are split.", "Coordinates of k are in the reciprocal axes of the conventional cell.", "The remaining notes are on the crystal's structure and ground state.", "The gap in r²SCAN is typically 20 to 30% too narrow, by our tests."], "structure": {"cell": {"a": 5.144, "b": 5.322, "c": 10.43, "alpha": 89.94, "beta": 89.92, "gamma": 80.59}, "sites": [["Hf", "2i", 0.2236, 0.2091, 0.2291], ["Zr", "2i", 0.2233, 0.2091, 0.7292], ["Zr", "2i", 0.2245, 0.7098, 0.021], ["Zr", "2i", 0.224, 0.7095, 0.5214], ["O", "2i", 0.0488, 0.9766, 0.8782], ["O", "2i", 0.0497, 0.4786, 0.8709], ["O", "2i", 0.052, 0.9795, 0.3781], ["O", "2i", 0.0527, 0.4774, 0.3706], ["O", "2i", 0.4295, 0.3435, 0.583], ["O", "2i", 0.4305, 0.3447, 0.0842], ["O", "2i", 0.4308, 0.8467, 0.1667], ["O", "2i", 0.4322, 0.8427, 0.6669]], "relaxed_in": "r²SCAN", "starting_structure": "an ordered model of a disordered alloy, made by putting other elements into a structure from the Materials Project or the Crystallography Open Database and relaxing it with the learned potential PET-OMat"}, "values": {"r²SCAN_gap_without_the_coupling_eV": 4.23, "r²SCAN_gap_with_the_coupling_eV": 4.23, "valence_top_at": "Γ", "conduction_bottom_at": "zone-boundary point k = (0.5, 0, 0)", "valence_spin_splitting_meV": 0, "valence_spin_splitting_coefficient_α_eV_Å": 0, "conduction_spin_splitting_meV": 0, "conduction_spin_splitting_coefficient_α_eV_Å": 0}, "ground_state": {"method": "r²SCAN", "program": "dft", "energy_above_hull_meV_per_atom": 0, "magnetic_order": "none"}, "notes_on_the_results": {"notes": ["Without the coupling, neither edge is a threefold level that lies clear of the other bands, so no split-off energy is given."]}, "run_times": {"this_property": ["r²SCAN+SOC single point with band energies (24 atoms, 40 k-points, with a search for the band edges over many further k-points): 30 s on 16 vCPUs (AMD EPYC)."]}}